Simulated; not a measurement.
{"formula": "Ca2Yb(BO3)2", "space_group": "C2/m", "property": "band gap", "method": {"name": "HSE06, without phonons or spin–orbit coupling, but for the values that name the coupling", "program": "dft", "known_error": "In our tests on two compounds of divalent ytterbium, HSE06's gap without spin–orbit coupling was 0.3 and 0.85 eV narrower than the measured one."}, "notes": ["The change that spin–orbit coupling makes to the gap is from HSE06 made self-consistent with it.", "HSE06 puts ytterbium's filled 4f levels too high, so a gap that starts from them is too narrow, and far too narrow with the coupling.", "Coordinates of k are in the reciprocal axes of the conventional cell.", "The remaining notes are on the crystal's structure and ground state.", "r²SCAN binds trivalent Yb too weakly, by about 0.6 eV for each Yb atom beyond its usual error, and divalent YbCl₂ by 0.4, in our tests against measurement."], "caution": "The crystal's structure or ground state is in some doubt; see the notes after the results.", "structure": {"cell": {"a": 8.943, "b": 5.189, "c": 6.276, "beta": 118.79}, "sites": [["Ca", "4i", 0.2024, 0, 0.6751], ["Yb", "2a", 0, 0, 0], ["B", "4i", 0.4606, 0, 0.2546], ["O", "4i", 0.2866, 0, 0.1286], ["O", "8j", 0.0534, 0.2717, 0.3183]], "relaxed_in": "r²SCAN", "starting_structure": "a calculated one from the Alexandria database"}, "values": {"band_gap_eV": 1.23, "gap_type": "indirect, but nearly direct", "valence_top_at": "zone-boundary point k = (1, 0, −0.5)", "conduction_bottom_at": "Γ", "least_direct_gap_eV": 1.26, "least_direct_gap_at": "Γ", "band_gap_with_spin_orbit_eV": 0.72, "least_direct_gap_with_spin_orbit_eV": 0.74}, "ground_state": {"method": "r²SCAN", "program": "dft", "energy_above_hull_meV_per_atom": 90, "band_gap_eV": 0.0, "band_gap_with_spin_orbit_eV": 0.0, "magnetic_order": "none"}, "notes_on_the_results": {"notes": ["The structure was relaxed as a metal's, since r²SCAN leaves it no gap.", "The remaining notes are on the crystal's structure and ground state.", "r²SCAN puts ytterbium's filled 4f states too high, which often closes a gap. In that functional the crystal's electrons nearly fill whole bands, so the real one may well be a semiconductor.", "Spin–orbit coupling takes the ground state's density of states at the Fermi level from 0.18 to 0.00 per eV per atom."]}, "run_times": {"this_property": ["HSE06 single point with band energies (11 atoms, 135 k-points, bands at 7 k-points): 1.9 min on 16 vCPUs (Intel Xeon).", "HSE06+SOC single point with band energies, 2 runs (11 atoms, 135 k-points): 13 min (bands at 5 k-points) and 14 min (bands at 2 k-points) on 16 vCPUs (Intel Xeon).", "Together these used 7.7 vCPU-hours."]}}